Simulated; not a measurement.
{"formula": "LaPdGe", "space_group": "P-6m2", "property": "plasma frequency and Fermi velocity", "method": {"name": "r²SCAN", "program": "The DFT code and BoltzTraP2 26.3.1", "known_error": "In our tests on 28 metals, its plasma frequencies missed the measured ones by 13% in the median and were mostly too high, most of all in the magnets Fe and FeSn, at 1.7 and 2.6 times the measured."}, "notes": ["BoltzTraP2 interpolated the bands from 243 irreducible k-points. The sums over the Fermi surface are at 300 K, without spin–orbit coupling. The plasma frequency is Drude's, unscreened. All electrons are taken to have one mean free path λ, which isn't calculated. Correlations that make electrons heavier are left out."], "caution": "The crystal's structure or ground state is in some doubt; see the notes after the results.", "structure": {"cell": {"a": 4.463, "c": 3.948}, "sites": [["La", "1a", 0, 0, 0], ["Pd", "1d", "1/3", "2/3", 0.5], ["Ge", "1f", "2/3", "1/3", 0.5]], "relaxed_in": "r²SCAN", "starting_structure": "a calculated one from the Open Quantum Materials Database"}, "values": {"plasma_frequency_eV": 3.83, "rms_fermi_velocity_1e5_m_per_s": 4.26, "resistivity_times_mean_free_path_1e-16_ohm_m2": 16.7, "lowest_plasma_frequency_eV": 3.67, "highest_plasma_frequency_eV": 4.12, "resistivity_times_mean_free_path_along_best_axis_1e-16_ohm_m2": 12.3, "resistivity_times_mean_free_path_along_worst_axis_1e-16_ohm_m2": 20.4}, "ground_state": {"method": "r²SCAN", "program": "dft", "energy_above_hull_meV_per_atom": 19, "magnetic_order": "none"}, "notes_on_the_results": {"notes": ["The plasma frequency is 3.67 eV in the ab plane and 4.12 along c, with a root mean square of 3.83. On their own k-mesh, these sums have 0.70 states per eV and atom at the Fermi level.", "The resistivity times λ is 20.4 × 10⁻¹⁶ Ω m² in the ab plane and 12.3 along c, with a harmonic mean of 16.7.", "The remaining notes are on the crystal's structure and ground state.", "The crystal lies 19 meV per atom above another structure of this formula, one built by analogy with a form of PrPdGe, in space group Pnma."]}, "run_times": {"this_property": ["r²SCAN single point with band energies, 3 runs (3 atoms, 810 k-points): from 6 s (bands at 112 k-points) to 26 s (bands at 320 k-points) on 4 vCPUs, summing to 47 s.", "BoltzTraP2, band interpolation and Boltzmann transport, 2 runs (3 atoms, 4 bands): 7 s (112 irreducible k-points) and 7 s (243 irreducible k-points) on 4 vCPUs (AMD EPYC).", "Together these used 4.1 vCPU-minutes."]}}